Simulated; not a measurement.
{"series": "A metal's adatom takes a ligand from the terrace and desorbs (the metal and its face: W on W(110); the element that it takes: Cl; its other ligands, which are O atoms: 1; the atoms of that element on the cell's terrace: 1)", "what_changes": "the atoms of that element that it already has", "about": "These values are gathered from the members' own records, and the series may have further members that aren't given here. A pair of members is compared in the methods that have both. The methods disagree on it if two put it in opposite orders, each by more than any stated margin, and it's otherwise too close to tell if one is within that margin. Signs are counted likewise. A percentage is null where the mean size is within the margin. Agreement between methods doesn't show that they're right.", "quantities": [{"quantity": "the barrier to the ligand's uptake, from the lowest earlier minimum, in eV", "methods_and_checks": ["Plane-wave PAW DFT on slabs in the DFT code, with no zero-point terms. A learned potential proposed the structures, r²SCAN+rVV10 converged them, and any other method is a single point on those. This sort of step hasn't been checked against measurements. In a related check of 14 measured bonds of H, O, Cl and I atoms to metals, r²SCAN+rVV10 overbound by a mean 12% (28% in the four with a halogen), where RPBE erred by 5%. RPBE has no dispersion term, so can put a state that dispersion binds, as it does a large adsorbed molecule, far too high. The methods' agreement is therefore also counted without it. Each member's path starts from just one arrangement. So a difference of several tenths of an eV, or as much as a barrier itself, may only reflect the side from which the ligand comes, or a missed path."], "members": [{"member": "0", "note": "Its own record lists a doubt. The barrier's saddle is that of the approach across the terrace, with the new bond's atoms still 4.1 Å apart. The new bond forms over another saddle than the barrier's, which r²SCAN+rVV10 puts at +0.23 eV from the surface before the step.", "r²SCAN+rVV10": 0.28, "rev-vdW-DF2": 0.22, "RPBE": 0.19}, {"member": "1", "note": "Its own record lists a doubt. Its path ends 0.22 eV above the lowest adsorbed product found.", "r²SCAN+rVV10": 1.17, "rev-vdW-DF2": 1.16, "RPBE": 0.96}, {"member": "2", "note": "Its own record lists a doubt. The barrier counts from before a move of 2.7 Å to the path's start, whose own saddle wasn't located. Its path ends 0.41 eV above the lowest adsorbed product found. ", "r²SCAN+rVV10": 1.14, "rev-vdW-DF2": 1.06, "RPBE": 1.19}, {"member": "3", "note": "No path was found. It counts from a form of the surface 0.27 eV below the prepared one."}], "agreement": {"margin": 0.03, "all methods but RPBE": {"on_each_member's_sign": {"agree": 3, "disagree": 0}, "on_each_pair's_order": {"agree": 2, "disagree": 0, "too_close_to_tell": 1}}, "all methods": {"on_each_member's_sign": {"agree": 3, "disagree": 0}, "on_each_pair's_order": {"agree": 2, "disagree": 1}}, "rev-vdW-DF2 against r²SCAN+rVV10": {"on_each_member's_sign": {"agree": 3, "disagree": 0}, "on_each_pair's_order": {"agree": 2, "disagree": 0, "too_close_to_tell": 1}, "mean_difference": -0.05, "mean_absolute_difference_as_percent_of_the_mean_size": 5.8, "mean_absolute_difference_in_changes_between_members_as_percent_of_their_mean_size": 7.9}, "RPBE against r²SCAN+rVV10": {"on_each_member's_sign": {"agree": 3, "disagree": 0}, "on_each_pair's_order": {"agree": 2, "disagree": 0, "too_close_to_tell": 1}, "mean_difference": -0.0833, "mean_absolute_difference_as_percent_of_the_mean_size": 13.5, "mean_absolute_difference_in_changes_between_members_as_percent_of_their_mean_size": 29.2}}}, {"quantity": "the reaction energy of the ligand's uptake, to the lowest adsorbed product found, in eV", "methods_and_checks": ["Plane-wave PAW DFT on slabs in the DFT code, with no zero-point terms. A learned potential proposed the structures, r²SCAN+rVV10 converged them, and any other method is a single point on those. This sort of step hasn't been checked against measurements. In a related check of 14 measured bonds of H, O, Cl and I atoms to metals, r²SCAN+rVV10 overbound by a mean 12% (28% in the four with a halogen), where RPBE erred by 5%. RPBE has no dispersion term, so can put a state that dispersion binds, as it does a large adsorbed molecule, far too high. The methods' agreement is therefore also counted without it."], "members": [{"member": "0", "note": "Its own record lists a doubt.", "r²SCAN+rVV10": -0.57, "rev-vdW-DF2": -0.55, "RPBE": -0.7}, {"member": "1", "note": "Its own record lists a doubt.", "r²SCAN+rVV10": 0.92, "rev-vdW-DF2": 0.92, "RPBE": 0.71}, {"member": "2", "note": "Its own record lists a doubt.", "r²SCAN+rVV10": 0.57, "rev-vdW-DF2": 0.44, "RPBE": 0.32}, {"member": "3", "note": "Its own record lists a doubt. It counts from a form of the surface 0.27 eV below the prepared one.", "r²SCAN+rVV10": 1.69, "rev-vdW-DF2": 1.66, "RPBE": 1.91}], "agreement": {"margin": 0.03, "all methods but RPBE": {"on_each_member's_sign": {"agree": 4, "disagree": 0}, "on_each_pair's_order": {"agree": 6, "disagree": 0}}, "all methods": {"on_each_member's_sign": {"agree": 4, "disagree": 0}, "on_each_pair's_order": {"agree": 6, "disagree": 0}}, "rev-vdW-DF2 against r²SCAN+rVV10": {"on_each_member's_sign": {"agree": 4, "disagree": 0}, "on_each_pair's_order": {"agree": 6, "disagree": 0}, "mean_difference": -0.035, "mean_absolute_difference_as_percent_of_the_mean_size": 4.8, "mean_absolute_difference_in_changes_between_members_as_percent_of_their_mean_size": 6.7}, "RPBE against r²SCAN+rVV10": {"on_each_member's_sign": {"agree": 4, "disagree": 0}, "on_each_pair's_order": {"agree": 6, "disagree": 0}, "mean_difference": -0.0925, "mean_absolute_difference_as_percent_of_the_mean_size": 21.6, "mean_absolute_difference_in_changes_between_members_as_percent_of_their_mean_size": 20.9}}}, {"quantity": "the desorption energy of the lowest adsorbed product found, in eV", "methods_and_checks": ["Plane-wave PAW DFT on slabs in the DFT code, with no zero-point terms. A learned potential proposed the structures, r²SCAN+rVV10 converged them, and any other method is a single point on those. This sort of step hasn't been checked against measurements. In a related check of 14 measured bonds of H, O, Cl and I atoms to metals, r²SCAN+rVV10 overbound by a mean 12% (28% in the four with a halogen), where RPBE erred by 5%. RPBE has no dispersion term, so can put a state that dispersion binds, as it does a large adsorbed molecule, far too high. The methods' agreement is therefore also counted without it."], "members": [{"member": "0", "note": "Its own record lists a doubt.", "r²SCAN+rVV10": 6.73, "rev-vdW-DF2": 6.63, "RPBE": 5.3}, {"member": "1", "note": "Its own record lists a doubt.", "r²SCAN+rVV10": 5.47, "rev-vdW-DF2": 5.18, "RPBE": 3.71}, {"member": "2", "note": "Its own record lists a doubt.", "r²SCAN+rVV10": 5.41, "rev-vdW-DF2": 5.03, "RPBE": 3.38}, {"member": "3", "note": "Its own record lists a doubt.", "r²SCAN+rVV10": 4.91, "rev-vdW-DF2": 4.31, "RPBE": 2.12}], "agreement": {"margin": 0.03, "all methods but RPBE": {"on_each_member's_sign": {"agree": 4, "disagree": 0}, "on_each_pair's_order": {"agree": 6, "disagree": 0}}, "all methods": {"on_each_member's_sign": {"agree": 4, "disagree": 0}, "on_each_pair's_order": {"agree": 6, "disagree": 0}}, "rev-vdW-DF2 against r²SCAN+rVV10": {"on_each_member's_sign": {"agree": 4, "disagree": 0}, "on_each_pair's_order": {"agree": 6, "disagree": 0}, "mean_difference": -0.343, "mean_absolute_difference_as_percent_of_the_mean_size": 6.1, "mean_absolute_difference_in_changes_between_members_as_percent_of_their_mean_size": 28.8}, "RPBE against r²SCAN+rVV10": {"on_each_member's_sign": {"agree": 4, "disagree": 0}, "on_each_pair's_order": {"agree": 6, "disagree": 0}, "mean_difference": -2.0, "mean_absolute_difference_as_percent_of_the_mean_size": 35.6, "mean_absolute_difference_in_changes_between_members_as_percent_of_their_mean_size": 78.8}}}, {"quantity": "the reaction energy, to the product in the gas, in eV", "methods_and_checks": ["Plane-wave PAW DFT on slabs in the DFT code, with no zero-point terms. A learned potential proposed the structures, r²SCAN+rVV10 converged them, and any other method is a single point on those. This sort of step hasn't been checked against measurements. In a related check of 14 measured bonds of H, O, Cl and I atoms to metals, r²SCAN+rVV10 overbound by a mean 12% (28% in the four with a halogen), where RPBE erred by 5%. RPBE has no dispersion term, so can put a state that dispersion binds, as it does a large adsorbed molecule, far too high. The methods' agreement is therefore also counted without it."], "members": [{"member": "0", "note": "Its own record lists a doubt.", "r²SCAN+rVV10": 6.16, "rev-vdW-DF2": 6.08, "RPBE": 4.6}, {"member": "1", "note": "Its own record lists a doubt.", "r²SCAN+rVV10": 6.39, "rev-vdW-DF2": 6.1, "RPBE": 4.42}, {"member": "2", "note": "Its own record lists a doubt.", "r²SCAN+rVV10": 5.98, "rev-vdW-DF2": 5.47, "RPBE": 3.7}, {"member": "3", "note": "Its own record lists a doubt. It counts from a form of the surface 0.27 eV below the prepared one.", "r²SCAN+rVV10": 6.6, "rev-vdW-DF2": 5.97, "RPBE": 4.03}], "agreement": {"margin": 0.03, "all methods but RPBE": {"on_each_member's_sign": {"agree": 4, "disagree": 0}, "on_each_pair's_order": {"agree": 3, "disagree": 2, "too_close_to_tell": 1}}, "all methods": {"on_each_member's_sign": {"agree": 4, "disagree": 0}, "on_each_pair's_order": {"agree": 3, "disagree": 3}}, "rev-vdW-DF2 against r²SCAN+rVV10": {"on_each_member's_sign": {"agree": 4, "disagree": 0}, "on_each_pair's_order": {"agree": 3, "disagree": 2, "too_close_to_tell": 1}, "mean_difference": -0.378, "mean_absolute_difference_as_percent_of_the_mean_size": 6.0, "mean_absolute_difference_in_changes_between_members_as_percent_of_their_mean_size": 89.5}, "RPBE against r²SCAN+rVV10": {"on_each_member's_sign": {"agree": 4, "disagree": 0}, "on_each_pair's_order": {"agree": 3, "disagree": 3}, "mean_difference": -2.09, "mean_absolute_difference_as_percent_of_the_mean_size": 33.3, "mean_absolute_difference_in_changes_between_members_as_percent_of_their_mean_size": 159.8}}}]}